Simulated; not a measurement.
{"formula": "Sr2CoGe2", "space_group": "C2/m", "property": "relaxed structure and formation energy", "method": {"name": "r²SCAN", "program": "dft", "known_error": "On magnetic metals in our tests, it missed measured formation enthalpies by 0.08 eV per atom and volumes by 2% on average. Its competing phases and elements may have used any of our builds. Put on one zero, their energies agreed within 0.13 meV per atom in nine of ten, but about one magnetic run in fifty ended in another state."}, "notes": ["A learned potential took the relaxation's first steps, and DFT finished it. No distortion of lower symmetry was looked for, except any that an order of spins or orbitals brings, so the crystal may be unstable against one.", "The hull is built from a list of measured and predicted phases of these elements, in the same method. Most of those were relaxed by a learned potential and then loosely by DFT, which in a few left the potential's cell as it was.", "In our tests the cohesive energies of 22 transition metals missed by 0.4 eV per atom on average, and a compound carries its elements' errors in proportion.", "The states at the Fermi level are averaged over about 0.1 eV.", "A label such as Sr1 counts that element's sites, in the structure's order.", "The formation energy is relative to fcc Sr (ferromagnetic in r²SCAN, unlike the real metal; the moments lower that metal by about 8 meV per Sr atom), ferromagnetic fcc Co (lower in r²SCAN than its usual form) and diamond Ge.", "Our list of phases has no other structure of this formula, so none was compared.", "r²SCAN puts the magnetic metals Cr, Fe and Co too low in energy beside many of their compounds, so one that has been made can seem unstable, most of all where that element is among its competing phases. In our tests, the formation energies of CoSb, Co₂P, Zr₂Co, HfCo₂, FeGe, FeSi and Cr₃Si lay about 0.1 to 0.2 eV per atom above measured ones, but those of Pt's alloys with Cr or Fe (CrPt₃, FePt, FePt₃ and Fe₃Pt) lay about as far below.", "r²SCAN can give a metal moments that are too large, or that the real one lacks, and can choose the wrong order."], "caution": "Some of these results are doubtful; see the notes after them.", "structure": {"cell": {"a": 11.869, "b": 4.412, "c": 10.886, "beta": 120.61}, "sites": [["Sr", "4i", 0.0015, 0, 0.1649], ["Sr", "4i", 0.1813, 0, 0.6023], ["Co", "4i", 0.2866, 0, 0.1277], ["Ge", "4i", 0.3219, 0, 0.9313], ["Ge", "4i", 0.4963, 0, 0.3692]], "relaxed_in": "r²SCAN", "before_relaxation": {"source": "a calculated one from the Alexandria database", "space_group": "C2/m", "cell": {"a": 11.992, "b": 4.363, "c": 10.883, "beta": 121.11}, "sites": [["Sr", "4i", 0.0046, 0, 0.1653], ["Sr", "4i", 0.1818, 0, 0.6022], ["Co", "4i", 0.2819, 0, 0.1213], ["Ge", "4i", 0.3181, 0, 0.9286], ["Ge", "4i", 0.4921, 0, 0.3647]]}}, "values": {"formation_energy_eV_per_atom": -0.424, "energy_above_hull_meV_per_atom": 153, "cohesive_energy_eV_per_atom": 3.64, "band_gap_eV": 0.0, "states_at_fermi_level_per_eV_per_atom": 0.31, "unenhanced_sommerfeld_coefficient_mJ_per_K2_per_mol_of_atoms": 0.72, "density_g_per_cm3": 5.14, "volume_Å3_per_atom": 24.53, "magnetic_order": "antiferromagnetic", "kind_of_order_is_decided_in_this_method": true, "net_moment_μB_per_formula_unit": 0.0, "dimensions_of_bonding": 3, "is_polar": false, "nearest_neighbours_Å": {"Co–Ge": 2.38, "Sr–Ge": 3.09}, "neighbours": {"Sr1": "7 Ge at 3.16 to 3.55 Å, 4 Co (2 at 3.24, 1 at 3.28 and 1 at 3.61 Å) and 3 Sr (1 at 3.57 and 2 at 3.97 Å)", "Sr2": "6 Ge (5 at 3.09 to 3.23 and 1 at 3.68 Å), 2 Co at 3.54 Å and 7 Sr at 3.70 to 4.11 Å", "Co": "4 Ge (1 at 2.38, 2 at 2.47 and 1 at 2.54 Å), 6 Sr at 3.24 to 3.61 Å and 2 Co at 3.30 Å", "Ge1": "3 Co (1 at 2.38 and 2 at 2.47 Å), 6 Sr at 3.09 to 3.55 Å and 2 Ge at 3.55 Å", "Ge2": "1 Co at 2.54 Å, 1 Ge at 2.81 Å (Co–Ge–Ge 124°) and 7 Sr (6 at 3.16 to 3.23 and 1 at 3.68 Å)"}, "lowest_mixture_of_other_formulas": [{"formula": "SrGe", "space_group": "Cmcm", "share_of_atoms": 0.8, "formation_energy_eV_per_atom": -0.721, "structure_is_from": "the Materials Project"}, {"formula": "Co", "share_of_atoms": 0.2}], "energy_above_that_mixture_meV_per_atom": 153}, "notes_on_the_results": {"notes": ["A non-collinear magnetic order, of which none was calculated, is likely to be lower.", "In its magnetic order, a distortion strains the crystal by up to 0.5% and shifts atoms by up to 0.05 Å, which is averaged out in the structure that is given."]}, "run_times": {"relaxation_and_ground_state": ["The learned potential PET-OMat, first guess at the structure, which DFT may not use (10 atoms): 12 s on 4 vCPUs (AMD EPYC).", "r²SCAN single point, 2 runs (10 atoms): 21 s (48 k-points, spin-polarised) and 21 s (200 k-points, light settings) on 4 vCPUs (Intel Xeon).", "r²SCAN single point, 19 runs (spin-polarised): from 12 s (10 atoms, 200 k-points, light settings) to 2.2 min (20 atoms, 288 k-points) on 16 vCPUs (AMD EPYC), summing to 9.9 min.", "r²SCAN relaxation, 3 runs (spin-polarised): from 31 s (10 atoms, 160 k-points, 7 steps) to 54 s (20 atoms, 80 k-points, 6 steps) on 16 vCPUs (AMD EPYC), summing to 2.2 min.", "r²SCAN single point with band energies (20 atoms, 288 k-points, bands at 280 k-points, spin-polarised): 2.7 min on 16 vCPUs (AMD EPYC).", "Together these used 4.0 vCPU-hours."]}}